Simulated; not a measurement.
{"formula": "Li2O2", "space_group": "P-62m", "property": "Raman spectrum", "method": {"name": "harmonic modes at Γ, from force constants, Born charges and Raman tensors by perturbation theory in r²SCAN, with Placzek's formula for a powder's areas at 532 nm and 300 K, off resonance", "program": "The DFT code, with our own scripts for the modes, their symmetries and their areas", "known_error": "In our tests on 40 insulators, half of 110 measured Raman lines were met within 1.4%, and nine in ten within 7%; the line of largest area was the one that is measured strongest in 8 of 10 crystals (whose spectra we took from memory), and no efficiency was set against a measured one."}, "notes": ["Strongest means of largest area. Widths aren't calculated, and a narrow line may stand taller.", "Only a few kinds of bond are examined in naming a mode's motion, so it may also stretch others.", "Polar modes are given at their transverse frequencies, with only the Raman area that is scattered within about 15 cm⁻¹ of those. Their longitudinal and oblique waves scatter at other frequencies, and are left out of the lines, the total and the shares.", "Stability away from Γ wasn't calculated.", "The remaining notes are on the crystal's structure and ground state.", "The gap in r²SCAN is typically 20 to 30% too narrow, by our tests."], "caution": "The crystal's structure or ground state is in some doubt; see the notes after the results.", "structure": {"cell": {"a": 5.306, "c": 3.953}, "sites": [["Li", "3f", 0.311, 0, 0], ["Li", "3g", 0.6449, 0, 0.5], ["O", "2e", 0, 0, 0.3097], ["O", "4h", "1/3", "2/3", 0.1917]], "relaxed_in": "r²SCAN", "starting_structure": "a guess, made by putting other elements into another crystal's structure, and relaxing or resizing it with learned potentials"}, "values": {"lines_allowed_by_symmetry": 15, "strongest_line_cm-1": 864, "strongest_line_percent_of_area": 66, "strongest_line_efficiency_1e-9_per_cm_per_sr": 470, "total_efficiency_1e-9_per_cm_per_sr": 720, "lines": [{"frequency_cm-1": 209, "symmetry": "E″", "area_percent_of_strongest": 1, "kinetic_energy_and_motion": "O 99%; turns O₂ groups"}, {"frequency_cm-1": 321, "symmetry": "E″", "area_percent_of_strongest": 1, "kinetic_energy_and_motion": "Li 58%, O 42%"}, {"frequency_cm-1": 337, "symmetry": "E′", "area_percent_of_strongest": "<1", "kinetic_energy_and_motion": "Li 68%, O 32%"}, {"frequency_cm-1": 337, "symmetry": "E″", "area_percent_of_strongest": 2, "kinetic_energy_and_motion": "O 88%; turns O₂ groups"}, {"frequency_cm-1": 346, "symmetry": "E′", "area_percent_of_strongest": "<1", "kinetic_energy_and_motion": "O 86%; shifts O₂ groups"}, {"frequency_cm-1": 355, "symmetry": "A1′", "area_percent_of_strongest": 3, "kinetic_energy_and_motion": "Li 99%"}, {"frequency_cm-1": 358, "symmetry": "E′", "area_percent_of_strongest": "<1", "kinetic_energy_and_motion": "O 75%, Li 25%; shifts O₂ groups"}, {"frequency_cm-1": 374, "symmetry": "E″", "area_percent_of_strongest": "<1", "kinetic_energy_and_motion": "Li 53%, O 47%"}, {"frequency_cm-1": 384, "symmetry": "E″", "area_percent_of_strongest": "<1", "kinetic_energy_and_motion": "Li 76%, O 24%"}, {"frequency_cm-1": 424, "symmetry": "E′", "area_percent_of_strongest": "<1", "kinetic_energy_and_motion": "Li 93%"}, {"frequency_cm-1": 435, "symmetry": "E′", "area_percent_of_strongest": "<1", "kinetic_energy_and_motion": "Li 80%, O 20%"}, {"frequency_cm-1": 493, "symmetry": "E′", "area_percent_of_strongest": "<1", "kinetic_energy_and_motion": "Li 90%"}, {"frequency_cm-1": 572, "symmetry": "A1′", "area_percent_of_strongest": "<1", "kinetic_energy_and_motion": "Li 99%"}, {"frequency_cm-1": 864, "symmetry": "A1′", "area_percent_of_strongest": 100, "kinetic_energy_and_motion": "O 100%; stretches O–O"}, {"frequency_cm-1": 895, "symmetry": "A1′", "area_percent_of_strongest": 44, "kinetic_energy_and_motion": "O 99%; stretches O–O"}], "optical_modes_by_where_symmetry_allows_them": {"Raman": "4A1′ + 5E″", "infrared": "3A2″", "Raman and infrared": "6E′", "neither Raman nor infrared": "A1″ + 3A2′"}, "mean_electronic_permittivity": 2.74}, "ground_state": {"method": "r²SCAN", "program": "dft", "energy_above_hull_meV_per_atom": 14, "magnetic_order": "none"}, "notes_on_the_results": {"notes": ["In the vibration at 864 cm⁻¹, with the largest move of an atom taken as 0.1 Å, the first-order changes of length include 0.00 to +0.20 Å for O–O (1.50 to 1.52 Å long) and −0.06 to +0.04 Å for Li–O (1.98 to 2.10 Å long, and changing most at 2.10).", "For the three strongest lines, the sites with at least 15% of the kinetic energy are: O2 (100%) in the A1′ line at 864 cm⁻¹; O1 (99%) in the A1′ line at 895 cm⁻¹; Li2 (64%) and Li1 (36%) in the A1′ line at 355 cm⁻¹. An element's sites are numbered in the structure's order.", "The remaining notes are on the crystal's structure and ground state.", "The crystal lies 14 meV per atom above another structure of this formula, one from the Materials Project in space group P6_3/mmc."]}, "run_times": {"this_property": ["r²SCAN DFPT Γ-point phonons, permittivity and Born charges with their ground state (12 atoms, 150 k-points, further k-points of its own for the field's response): 25 s on 16 vCPUs (AMD EPYC).", "r²SCAN DFPT Raman tensors and χ⁽²⁾ with their ground state (12 atoms, 36 k-points, 288-point k-mesh for the density and further k-points of its own for the field's response): 35 s on 16 vCPUs (AMD EPYC).", "Together these used 16 vCPU-minutes."]}}